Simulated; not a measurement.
{"formula": "La6Mg23C", "space_group": "Fm-3m", "property": "relaxed structure and formation energy", "method": {"name": "r²SCAN", "program": "dft", "known_error": "On alloys and other crystals with few anions or none in our tests, it missed measured formation enthalpies by 0.05 eV per atom and volumes by 1.5% on average. Its competing phases and elements may have used one too. Put on one zero, their energies agreed within 0.13 meV per atom in nine of ten, but about one magnetic run in fifty ended in another state."}, "notes": ["A learned potential took the relaxation's first steps, and DFT finished it. No distortion of lower symmetry was looked for, except any that an order of spins or orbitals brings, so the crystal may be unstable against one.", "The hull is built from a list of measured and predicted phases of these elements, in the same method. Most of those were relaxed by a learned potential and then loosely by DFT, which in a few left the potential's cell as it was.", "The states at the Fermi level are averaged over about 0.1 eV.", "A label such as Mg1 counts that element's sites, in the structure's order.", "The formation energy is relative to double hcp La, hcp Mg and graphite.", "Our list of phases has no other structure of this formula, so none was compared."], "structure": {"cell": {"a": 14.542}, "sites": [["La", "24e", 0.3156, 0, 0], ["Mg", "4a", 0, 0, 0], ["Mg", "24d", 0, 0.25, 0.25], ["Mg", "32f", 0.1207, 0.1207, 0.1207], ["Mg", "32f", 0.3269, 0.3269, 0.3269], ["C", "4b", 0.5, 0.5, 0.5]], "relaxed_in": "r²SCAN", "before_relaxation": {"source": "a measured one from the Crystallography Open Database", "space_group": "Fm-3m", "cell": {"a": 14.617}, "sites": [["La", "24e", 0.3081, 0, 0], ["Mg", "4a", 0, 0, 0], ["Mg", "24d", 0, 0.25, 0.25], ["Mg", "32f", 0.119, 0.119, 0.119], ["Mg", "32f", 0.3259, 0.3259, 0.3259], ["C", "4b", 0.5, 0.5, 0.5]]}}, "values": {"formation_energy_eV_per_atom": -0.141, "energy_above_hull_meV_per_atom": 0, "cohesive_energy_eV_per_atom": 2.49, "band_gap_eV": 0.0, "states_at_fermi_level_per_eV_per_atom": 0.75, "unenhanced_sommerfeld_coefficient_mJ_per_K2_per_mol_of_atoms": 1.76, "density_g_per_cm3": 3.03, "volume_Å3_per_atom": 25.63, "magnetic_order": "none", "dimensions_of_bonding": 3, "is_polar": false, "nearest_neighbours_Å": {"La–C": 2.68, "Mg–Mg": 2.97}, "neighbours": {"La": "1 C at 2.68 Å, 12 Mg (4 at 3.56, 4 at 3.76 and 4 at 3.77 Å) and 4 La at 3.79 Å", "Mg1": "8 Mg at 3.04 Å [cube]", "Mg2": "8 Mg (4 at 2.97 and 4 at 3.19 Å) and 4 La at 3.76 Å [icosahedron]", "Mg3": "10 Mg (1 at 3.04, 6 at 3.19 and 3 at 3.51 Å) and 3 La at 3.77 Å", "Mg4": "9 Mg (3 at 2.97, 3 at 3.16 and 3 at 3.19 Å) and 3 La at 3.56 Å [icosahedron]", "C": "6 La at 2.68 Å [CLa₆ octahedron]"}, "lowest_mixture_of_other_formulas": [{"formula": "LaMg3", "space_group": "Fm-3m", "share_of_atoms": 0.576, "formation_energy_eV_per_atom": -0.152, "structure_is_from": "the Materials Project"}, {"formula": "La2Mg17", "space_group": "P6_3/mmc", "share_of_atoms": 0.374, "formation_energy_eV_per_atom": -0.093, "structure_is_from": "the Materials Project"}, {"formula": "LaC2", "space_group": "I4/mmm", "share_of_atoms": 0.05, "formation_energy_eV_per_atom": -0.322, "structure_is_from": "the Materials Project"}], "energy_above_that_mixture_meV_per_atom": -3}, "measured": ["Measured at 298 K: a = 14.617 Å (Wrubl et al., Inorganic Chemistry, 2015; COD 4344476). The relaxed volume is 1.5% smaller. In the measured cell, the relaxed fractional coordinates put every atom within 0.11 Å of its measured place. One La atom's nearest C in the measured crystal lies at 2.81 Å, and in the relaxed one those two lie 2.68 Å apart. Either the calculation or the measurement may be at fault, since published coordinates are often much less sure than the cell.", "Measured: volume 26.03 Å³/atom (298 K, diffraction)."], "notes_on_the_results": {"notes": ["The relaxed crystal is itself among the listed phases, one from the Materials Project, and the Materials Project or the COD lists a sample in its space group.", "No lower state came from starting with parallel or opposed spins. The first, coarse run had moments, which died in the relaxation."]}, "run_times": {"relaxation_and_ground_state": ["The learned potential PET-MAD, first guess at the structure, which DFT may not use (30 atoms): 12 s on 4 vCPUs (Intel Xeon).", "r²SCAN single point, 2 runs (30 atoms): 18 s (4×4×4 k-mesh, light settings) and 42 s (16 k-points, spin-polarised) on 4 vCPUs (AMD EPYC).", "r²SCAN single point, 9 runs: from 14 s (30 atoms, 5×5×5 k-mesh) to 47 s (60 atoms, 32 k-points, spin-polarised, light settings) on 16 vCPUs (AMD EPYC), summing to 4.6 min.", "r²SCAN relaxation, 2 runs (30 atoms, 4×4×4 k-mesh, spin-polarised, 5 steps): 45 to 49 s each on 16 vCPUs (AMD EPYC).", "r²SCAN single point with band energies (30 atoms, 4×4×4 k-mesh, bands at 32 k-points): 26 s on 16 vCPUs (AMD EPYC).", "Together these used 1.8 vCPU-hours."]}}